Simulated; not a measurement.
{"formula": "SnAs", "space_group": "Fm-3m", "property": "surface energy and work function", "of": {"face": "(1 1 0)", "termination": "SnAs, with SnAs at 2.03 Å beneath it as cut"}, "method": {"name": "r²SCAN on a slab", "program": "dft", "known_error": "In our r²SCAN tests, work functions were 0.2 eV too low on average and up to 0.7 (37 faces of 16 crystals), and five elements' mean surface energies within 21% of measurement; compounds' are untested."}, "notes": ["The surface stress is rough: in our test on one face of a metal, it went from 0.8 to 1.9 N/m with the mesh and the thickness.", "The cut breaks 17.1 Sn–As (2.87 Å) bonds per nm², for the two new faces together.", "The slab is bare and stoichiometric. A learned potential (PET-OMat) chose its cut and starting positions, from which r²SCAN relaxed it. A reconstruction may have been missed, and no other thickness was tried.", "The values leave out spin–orbit coupling.", "The remaining notes are on the crystal's structure and ground state.", "A real form can lie above another if it is made at high pressure or temperature. DFT can also misrank two forms, as r²SCAN puts rutile above anatase, and hcp Co above bcc."], "values": {"surface_energy_J_per_m2": 0.51, "work_function_eV": 4.61, "tensile_surface_stress_averaged_over_directions_N_per_m": 0.8, "outer_atoms_move_out_from_slab_middle_A": {"Sn": -0.17, "As": 0.14}}, "structure": {"cell": {"a": 5.75}, "sites": [["Sn", "4a", 0, 0, 0], ["As", "4b", 0.5, 0.5, 0.5]], "relaxed_in": "r²SCAN", "starting_structure": "a calculated one from the Materials Project", "slab": {"atoms": 16, "thickness_A": 16.3, "surface_cell": {"a": 4.07, "b": 5.75, "gamma": 90.0}}}, "ground_state": {"method": "r²SCAN", "program": "dft", "energy_above_hull_meV_per_atom": 29, "magnetic_order": "none"}, "notes_on_the_results": {"notes": ["Another cut of this face gives 0.54 J/m².", "The remaining notes are on the crystal's structure and ground state.", "The crystal lies 29 meV per atom above another structure of this formula, one built by analogy with a form of GeAs, in space group C2/m."]}, "run_times": {"this_property": ["The learned potential PET-OMat, first guess at the structure, which DFT may not use (2 atoms): 7 s on 4 vCPUs (Intel Xeon).", "The learned potential PET-OMat, screening and relaxations of candidate slabs, 3 runs (at most 112 atoms): from 24 s (1 face) to 53 s (7 faces) on 16 vCPUs (AMD EPYC), summing to 1.8 min.", "r²SCAN relaxation in a fixed cell, 3 runs (cell with vacuum): from 6 s (10 atoms, 81 k-points, 4 steps) to 38 s (32 atoms, 35 k-points, 5 steps) on 16 vCPUs (AMD EPYC), summing to 62 s.", "r²SCAN relaxation in a fixed cell (10 atoms, 81 k-points, cell with vacuum, 4 steps): 35 s on 4 vCPUs (Intel Xeon Platinum 8488C).", "r²SCAN single point, 7 runs: from 12 s (2 atoms, 4,508 k-points) to 52 s (4 atoms, 2,240 k-points) on 4 vCPUs, summing to 3.5 min.", "r²SCAN single point (32 atoms, 70 k-points, cell with vacuum): 48 s on 16 vCPUs (AMD EPYC).", "Together these used 76 vCPU-minutes.", "These runs were for 4 cuts of its faces together."]}}